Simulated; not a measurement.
{"formula": "KTbCr2O8", "space_group": "P2_12_12_1", "property": "band gap", "method": {"name": "HSE06, without phonons or spin–orbit coupling", "program": "our DFT code", "known_error": "We have no test on chromates, and in our tests on 35 oxides of other early transition metals with wide gaps, HSE06 lay 1.0 eV above the measured edge of absorption on average."}, "notes": ["The chromate ion also absorbs light below this gap, by an excitation within the ion, so the gap is no edge of absorption.", "HSE06's band edges were sought on its k-mesh, at points where the ground state's bands lie at or near their edges, and where its own levels pointed to a narrower gap. So a place that symmetry doesn't fix is usually taken from those bands, and is only rough.", "Real 4f levels can lie within the gap, and absorb light below it.", "Coordinates of k are in the reciprocal axes of the conventional cell.", "The remaining notes are on the crystal's structure and ground state.", "Tb is calculated as trivalent, with its 4f electrons held in the core, so their moment and levels are left out. Its PAW file is pslibrary's, regenerated with an added f projector that was set by agreement with VASP."], "structure": {"cell": {"a": 5.663, "b": 9.164, "c": 13.611}, "sites": [["K", "4a", 0.211, 0.1014, 0.0963], ["Tb", "4a", 0.2208, 0.4559, 0.6422], ["Cr", "4a", 0.2272, 0.3183, 0.3823], ["Cr", "4a", 0.2315, 0.1519, 0.8412], ["O", "4a", 0, 0.1607, 0.9148], ["O", "4a", 0.025, 0.1938, 0.3975], ["O", "4a", 0.0106, 0.7552, 0.8896], ["O", "4a", 0.0313, 0.8825, 0.4073], ["O", "4a", 0.1645, 0.0134, 0.7713], ["O", "4a", 0.1896, 0.3915, 0.2734], ["O", "4a", 0.1972, 0.4446, 0.467], ["O", "4a", 0.2372, 0.6942, 0.2818]], "relaxed_in": "r²SCAN", "starting_structure": "a calculated one from the Materials Project"}, "values": {"band_gap_eV": 4.13, "gap_type": "direct", "valence_top_at": "near k = (0.08, 0.01, 0)", "conduction_bottom_at": "near k = (0.08, 0.01, 0)", "least_direct_gap_eV": 4.13}, "ground_state": {"method": "r²SCAN", "program": "our DFT code", "energy_above_hull_meV_per_atom": 0, "band_gap_eV": 3.01, "magnetic_order_without_4f_moments": "none"}, "notes_on_the_results": {"notes": ["The remaining notes are on the crystal's structure and ground state.", "Tb's filled 4f level can really lie above the anions' bands, and narrow the gap greatly. Tb₂O₃'s measured optical gap is 3.8 eV (quoted by Gillen et al., arXiv:1208.0503), while in our test HSE06 gave 5.1 with Tb's 4f shell frozen."]}, "run_times": {"this_property": ["Our DFT code, HSE06 single point with band energies (48 atoms, 8 k-points, bands at 6 k-points): 5.7 min on 32 vCPUs (AMD EPYC)."]}}